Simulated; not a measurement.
{"film": "amorphous Sn–Zn oxide (Sn:Zn = 1:1)", "defect": "one H in an oxygen vacancy", "series": "Single H atoms in oxygen vacancies in amorphous Sn–Zn oxide (Sn:Zn = 1:1), from site to site", "method": "Plane-wave PAW DFT in our DFT code, at the one k-point (¼, ¼, ¼) and at the film's own fixed lattice. r²SCAN found the structures, with the middle of a smooth cutoff at 330 eV in the searches and then at 540 eV. HSE06, DD-PBE0 and HISS are single points at those structures, at 510 eV. DD-PBE0 has 1/ε∞ = 0.263 of exact exchange, by the film's calculated ε∞, and HISS is a double range-separated hybrid. An even number of electrons was relaxed without spin, and then tested for a lower magnetic state in r²SCAN, but in the hybrids only at saddles with a narrow gap. \"HSE06, relaxed\" is no single point, but has each structure converged again in HSE06. At each charge DFT relaxed starting structures about the site, and for a full shell that stayed there a learned potential proposed more. The lowest form at the site was taken, which needn't be the lowest in the cell. Where hops were searched, it then settled, step by step, into any lower minimum that it reaches with its electrons kept, either over less than 0.2 eV or, if that minimum is no hop away, by a way no higher than its lowest hop. Values are for the settled form unless they say otherwise. Only forms with the H on metal were searched, and a hydroxyl beside trapped electrons may lie lower, as one did by 1.1 eV in r²SCAN in a cell of amorphous SnO₂. Further electrons count as the defect's if a metal within 4.2 Å of the H has a good share of them, so their trap may be a new bond beside it. Some starts at −1 moved metals, an O or the H by 1 to 3 Å to make room for one, and how fast such a form arises is unknown. The learned potential followed up only the first round of those starts, and only where that gave a new or lower form. A formation energy has the Fermi level at the conduction edge, counts O from ½O₂ and H from ½H₂ at rest, and has Kumagai and Oba's correction for a charge's images. A level (q/q′) is the Fermi level at which those charges tie. Levels are counted from the same method's conduction edge in the perfect cell, with its atoms at rest, so a negative one is in the gap and a positive one in the band. That edge is at Γ, from a 2×2×2 mesh. Electrons that spread over more than a quarter of the atoms are the band's, and give no value. Atoms' shares and charges, lengths and harmonic wavenumbers are r²SCAN's. A free energy adds the ideal gas and three modes for each atom that comes or goes, and no other change in the film's vibrations or edges. To see whether the glass itself had relaxed, each full shell's form was undone, with any missing O put back in the best of up to 25 holes. A form one hop away wasn't, and may include such a gain. It's the end of one of the lowest few hops, and others may end lower. A metal counts as bonded to O and to H within 2.6 and 2.35 Å for Sn and 2.5 and 2.25 Å for Zn. A bond to O is broken or made if it passes that by 0.15 Å on both sides. Coordinates are in Å from the O, the vacant site, the H or the middle of two H.", "film's_making": "The film is modelled by 6 cubic and periodic cells of 155 atoms, with no surface and no hydrogen of their own. They're fully oxidised (Sn at +4, Zn at +2), so no cation dopes them, and they have no carriers. A learned potential cooled each from a melt, at 30 K/ps from 1,900 to 700 K, at no pressure. Its cations began mixed at random, and cells so small can't show whether they would separate. r²SCAN relaxed the cells to zero pressure, though a cube keeps a shear stress, mostly of 1 to 2 GPa, and aged them: it put a vacancy (neutral, and +2) or a proton at each O, or a hydride beside each metal atom, relaxed, undid that and relaxed again, and kept forms that were over 0.04 eV lower with no O–O or metal–metal bond. A wider search can still find lower ones. A sputtered or ALD film isn't made so, and its structure may differ.", "known_errors": "A random sample of defects was repeated, across some tens of amorphous oxides of In or Sn with various other cations. At the same structures, 34 r²SCAN levels differed in VASP by 0.03 eV, and 70 formation energies by 0.05 (root mean squares; 2 and 4% of the gap). From each method's conduction edge, 136 levels lay on average 0.53 eV higher in r²SCAN than in the RPA with G₀W₀'s edge, and 0.38 higher in HSE06 (20 and 14% of G₀W₀'s gap). DD-PBE0's and HISS's differed from the RPA's by 2 and 4% of it (root mean squares), though their gaps are 19 and 23% wider. None of those was a one-electron level, or that of a hydroxyl's own search. The following tests are of the same methods in amorphous In–Ga–Zn oxides, and not in this film. At 34 sites r²SCAN's search was repeated with twice the effort and another seed. Of their 60 forms, 49 kept their energy within 0.05 eV. Seven came out lower, by up to 0.4 eV (about 30% of r²SCAN's gap), and four higher, by up to 0.75. Forms in five compositions were relaxed again in cells eight times as large, in r²SCAN at the lower cutoff and with no new search. Some bare vacancies then gave their electrons to the band, and fell by 0.4 to 1.5 eV (30% of r²SCAN's gap or more), so the small cell can hold forms that a film wouldn't. They were all three neutral ones whose filled level lay within 0.3 eV of the conduction edge, three of 13 from there to 0.7, and seven of nine at +1 within 0.6, but none of 13 deeper forms. With electrons kept at the defect, 39 levels moved by 0.05 eV (root mean square; 4% of that gap), and 81 formation energies by 0.06, but 20 others, in which more than five atoms move over 0.5 Å, by 0.18 (15%). Those tests were made before starts that rearrange the film were added at −1. With about twice the starts, that form's energy then stayed within 0.05 eV at 11 of 16 sites, fell at two, by up to 0.7 eV (about half of r²SCAN's gap), and rose at three, by up to 0.5. In cells eight times as large, 20 forms with two electrons trapped beside one H were relaxed again too. Five of the nine whose filled level lay over r²SCAN's conduction edge or within 0.3 eV of it gave them to the band, but none of 11 deeper ones. With their electrons kept, their levels moved by 0.05 eV (root mean square; 3% of r²SCAN's gap).", "lab_check": "Nothing that this method gives for defects in this film has been checked against measurements. Against six measured amorphous oxides with Sn or Mg, HSE06's gaps were on average 31% too narrow, and HISS's and DD-PBE0's 12 and 15% off (root mean squares). What follows is of the same method in oxides of In, Ga and Zn alone. We found no measured thermodynamic level or formation energy of this defect in an amorphous film, so those and their trends with composition are unchecked. In crystalline ZnO, r²SCAN makes H on an O site a shallow donor, as is observed. Five of hydrogen's harmonic wavenumbers in crystalline ZnO and In₂O₃ were 5.3% from measured ones in r²SCAN (root mean square, with the stretches' anharmonicity taken out), which just misses our bar of 5%. This defect's two were 8% low and 5% high. HSE06's gap of amorphous InGaZnO₄ is 21% under measured ones, and DD-PBE0's and HISS's are 8 to 9% over.", "cell": {"atoms": "Sn31 Zn31 O93", "side_Å": 12.45, "film's_density_g/cm³": 6.2}, "site": "cell 3, site 98 (Sn2Zn2), an O that was chosen at random, apart from its cell's others", "that_O_in_the_perfect_film": {"its_metals_(and_how_many_O_each_has)": "Sn at 2.02 Å (5 O), Zn at 2.06 Å (4 O), Sn at 2.13 Å (6 O), Zn at 2.34 Å (6 O)", "Bader_charge_e": -1.3, "electron's_potential_energy_over_the_mean_at_O_eV": -0.55, "atoms_within_3.5_Å_xyz": "O 0.00 0.00 0.00; Sn 0.56 1.91 0.38; Zn -1.96 0.42 -0.45; Sn 1.30 -1.27 -1.11; Zn -0.63 -0.59 2.18; O -2.23 0.36 1.54; O -0.53 -2.64 -1.20; O 1.78 -2.34 0.46; O 1.07 2.33 -1.52; O -0.14 1.75 2.43; O 2.88 0.06 -0.85; O -1.17 2.88 0.43; O 1.14 -0.24 -2.91; O -3.09 -1.12 -0.93; O 2.16 2.22 1.46; O -1.59 -2.43 1.86; O -1.52 0.07 -3.11"}, "cell's_gap_eV": {"r²SCAN": 1.31, "HSE06": 2.4, "DD-PBE0": 3.23, "HISS": 3.36, "HSE06, relaxed": 2.47}, "calculated_static_permittivity_in_the_correction": 13.5, "charges": [{"charge": "+1", "starting_structures": "29", "hydrogen_is": "H on metal", "hydrogen": [{"nearest_O_Å": 2.814, "its_metals": "Sn at 1.79 Å (4 O), Sn at 2.33 Å (5 O)", "Bader_charge_e": -0.45}], "from_the_chosen_site_Å": 0.21, "film's_change": {"furthest_move": "Zn by 0.58 Å", "move_over_0.5_Å": "1 Zn"}, "atoms_within_3.5_Å_xyz": "H 0.00 0.00 0.00; Sn 0.37 1.73 0.30; Sn 1.25 -1.49 -1.27; Zn -0.89 -0.76 2.30; Zn -2.64 0.55 -0.34; O -2.36 0.21 1.52; O 2.68 -0.05 -0.90; O 0.87 2.19 -1.60; O -0.31 1.61 2.38; O 1.54 -2.42 0.42; O -1.39 2.66 0.35; O -0.68 -2.67 -1.26; O 0.95 -0.38 -2.94; O 1.95 2.14 1.38", "H's_wavenumbers_cm⁻¹": [1559, 759, 582], "formation_energy_eV": {"r²SCAN": 3.71, "HSE06": 3.74, "DD-PBE0": 4.12, "HISS": 4.38, "HSE06, relaxed": 3.79}, "of_which_the_images'_correction_in_r²SCAN_eV": 0.11, "a_lower_form_one_hop_away": {"hop": "from H on metal to a hydroxyl", "barrier_in_r²SCAN_eV": 0.72, "formation_energy_eV": {"r²SCAN": 2.89, "HSE06": 2.73, "DD-PBE0": 3.1, "HISS": 3.33, "HSE06, relaxed": 2.77}}, "to_add_for_a_free_energy_eV": {"for its H, against 0.05 bar of H₂": {"100 °C": 0.29}, "note": "Those two gases can't be in equilibrium together. In H₂, water sets a far lower potential for O, which wasn't calculated."}}, {"charge": "0", "starting_structures": "11, of which 4 gave electrons to the conduction band", "hydrogen_is": "H on metal", "hydrogen": [{"nearest_O_Å": 2.886, "its_metals": "Sn at 1.74 Å (4 O)", "Bader_charge_e": -0.38}], "trapped_electrons": {"of_the_highest_filled_level": "Sn with 4 O has 31% (and gains 0.60 e)"}, "from_the_chosen_site_Å": 0.38, "film's_change": {"furthest_move": "Zn by 1.21 Å", "move_over_0.5_Å": "8 Zn, 8 O and 1 Sn", "bonds_broken": "3 Sn–O and 9 Zn–O", "bonds_made": "2 Sn–O and 11 Zn–O"}, "trapped_electrons'_Kohn–Sham_level_eV": {"r²SCAN": -0.75, "HSE06": -1.44, "DD-PBE0": -2.22, "HISS": -2.13, "HSE06, relaxed": -1.47}, "formation_energy_eV": {"r²SCAN": 4.03, "HSE06": 3.99, "DD-PBE0": 4.02, "HISS": 4.32, "HSE06, relaxed": 3.99}}, {"charge": "−1", "starting_structures": "92, of which 31 gave electrons to the conduction band, 6 trapped their charge elsewhere in the film and 3 went to another place or bonding", "hydrogen_is": "H on metal", "hydrogen": [{"nearest_O_Å": 2.909, "its_metals": "Sn at 1.73 Å (4 O)", "Bader_charge_e": -0.38}], "trapped_electrons": {"of_the_highest_filled_level": "Sn with 3 O has 28% (and gains 1.06 e)"}, "from_the_chosen_site_Å": 0.37, "film's_change": {"furthest_move": "Zn by 1.32 Å", "move_over_0.5_Å": "10 Zn, 11 O and 1 Sn", "bonds_broken": "4 Sn–O and 8 Zn–O", "bonds_made": "2 Sn–O and 12 Zn–O"}, "atoms_within_3.5_Å_xyz": "H 0.00 0.00 0.00; Sn 0.24 1.71 0.06; Zn -1.12 -0.84 2.09; O -2.51 0.26 1.45; O -0.37 1.90 2.21; O 0.78 2.18 -1.85; O 2.72 0.06 -1.22; Sn 1.78 -1.64 -1.79; O 1.91 -2.33 0.05; O -1.59 2.57 0.10; Zn -3.01 0.87 -0.31; O 1.82 2.35 1.05; O 0.61 -1.85 2.53; Zn 2.44 -1.77 1.75", "H's_wavenumbers_cm⁻¹": [1797, 656, 543], "trapped_electrons'_Kohn–Sham_level_eV": {"r²SCAN": -0.73, "HSE06": -1.43, "DD-PBE0": -2.21, "HISS": -2.06, "HSE06, relaxed": -1.46}, "formation_energy_eV": {"r²SCAN": 3.64, "HSE06": 3.29, "DD-PBE0": 2.93, "HISS": 3.05, "HSE06, relaxed": 3.24}, "of_which_the_images'_correction_in_r²SCAN_eV": 0.09, "to_add_for_a_free_energy_eV": {"note": "Those two gases can't be in equilibrium together. In H₂, water sets a far lower potential for O, which wasn't calculated."}}], "level_(+1/−1)_from_the_conduction_edge_eV": {"r²SCAN": -0.04, "HSE06": -0.22, "DD-PBE0": -0.59, "HISS": -0.67, "HSE06, relaxed": -0.27}, "that_level_with_the_lower_forms_one_hop_away_eV": {"r²SCAN": 0.37, "HSE06": 0.28, "DD-PBE0": -0.08, "HISS": -0.14, "HSE06, relaxed": 0.23}, "stable_charge_at_the_conduction_edge,_before_any_hop": {"r²SCAN": "−1", "HSE06": "−1", "DD-PBE0": "−1", "HISS": "−1", "HSE06, relaxed": "−1"}, "those_methods_agree_on_it": true, "formation_energy_of_this_site's_vacancy_with_no_H,_before_any_settling_elsewhere,_by_charge_eV": {"+2": {"r²SCAN": 3.58, "HSE06": 3.84, "DD-PBE0": 4.59, "HISS": 5.06, "HSE06, relaxed": 3.89}, "0": {"r²SCAN": 3.72, "HSE06": 3.49, "DD-PBE0": 3.53, "HISS": 3.9, "HSE06, relaxed": 3.49}}, "energy_of_filling_it_from_H₂,_for_each_H,_with_electrons_at_the_conduction_edge_eV": {"from charge 0 to +1": {"r²SCAN": -0.01, "HSE06": 0.25, "DD-PBE0": 0.59, "HISS": 0.48, "HSE06, relaxed": 0.3}, "from charge +2 to +1": {"r²SCAN": 0.13, "HSE06": -0.1, "DD-PBE0": -0.47, "HISS": -0.68, "HSE06, relaxed": -0.1}}, "notes": ["At charge 0, the program warns of unconfirmed_state in r²SCAN, HSE06, DD-PBE0 and relaxed HSE06.", "At charge −1, the film doesn't go back once the defect is undone, but in r²SCAN stays 0.91 eV over where it began.", "In r²SCAN, HSE06 and relaxed HSE06, the other charge is the stable one after that hop."], "note_on_the_runs": "A run of rough relaxations has up to four, with the time of all and the steps of the longest.", "run_times": ["rough r²SCAN relaxations of a search, in our DFT code, 52 runs (155 atoms): 116 to 2,877 s each on 4 vCPUs (AMD EPYC, Intel Xeon).", "relaxations with a learned potential, and not DFT, 3 runs (155 atoms): 6 s each on one shared H100.", "r²SCAN relaxation and single point, in our DFT code, 5 runs (155 atoms): 146 to 1,075 s each on 8 vCPUs (AMD EPYC, Intel Xeon).", "single points in HSE06, DD-PBE0, HISS, with the search for lower states, in our DFT code, 4 runs (155 atoms): 39 to 149 s each on one H100.", "HSE06 relaxation and single point, in our DFT code, 4 runs (155 atoms): 25 to 75 s each on one H100.", "r²SCAN force constants by finite differences, in our DFT code, 3 runs (155 atoms): 264 to 490 s each on 8 vCPUs (AMD EPYC, Intel Xeon).", "the molecule O₂ in each method, in our DFT code (2 atoms): 215 s on 8 vCPUs (AMD EPYC).", "the molecule H₂ in each method, in our DFT code (2 atoms): 148 s on 8 vCPUs (AMD EPYC).", "single points in r²SCAN, HSE06, DD-PBE0, HISS, with the search for lower states, in our DFT code (155 atoms): 1,880 s on 32 vCPUs (AMD EPYC).", "single points in HSE06, with the search for lower states, in our DFT code (155 atoms): 1,875 s on 32 vCPUs (Intel Xeon)."]}